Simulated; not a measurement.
{"material": "amorphous Y₀.₆Ge₀.₄O₁.₇ on 4H-SiC", "family": "amorphous insulators on GaN and silicon carbide", "design": {"channel": "4H-SiC", "host": "Y", "guest": "Ge", "share": 0.4, "nitrogen": 0}, "what": "one cell of amorphous Y₀.₆Ge₀.₄O₁.₇", "formula": "Y24Ge16O68", "method": "Quenched from the melt with the learned potential PET-MAD, which also gave the vibrations, and relaxed with its cell in r²SCAN (our DFT code). The gap with vibrations is from one snapshot, so its difference from the gap at rest is noisy. A gap is at Γ. It passes over one filled level for every 20 anions, and up to as many empty ones that are spread over fewer than ten atoms. The optical permittivity is from r²SCAN in VASP.", "check_against_measurements": {"summary": "Barriers for holes were compared with 18 photoemission values from three groups, mostly of simple oxides on GaN. A change of insulator within one group's values was 0.63 eV off, against 1.03 eV for predicting no change, but among the metal oxides alone it was hardly better than predicting no change. Barriers for electrons failed the same check (1.6 eV off, no better than no change), and oxynitrides, the interface's own dipole and the other properties are unchecked.", "properties": {"barrier for holes": {"bar": "missed, with an error in a change of 0.63 eV, where 0.5 was allowed and predicting no change gives 1.03", "least_change_taken_as_resolved": "0.65 eV"}}, "failed": {"barrier for electrons": "an error in a change of 1.63 eV, against a bar of 0.50 and 1.60 for predicting no change"}}, "known_limit": "Against 12 measured cases on GaN and SiC, ten of this method's conduction edges were within about 0.8 eV, as often high as low. MgO's was about 3 eV too low, and that of an oxide of Al and Ti 1.5 eV too high. So a change in the barrier for electrons between insulators was no better than predicting none.", "caveats": ["By our own rule, a cell is partly crystallised if its cations' strongest Bragg peak is over half a perfect crystal's. Glassy ones have 0.15 to 0.4 of it, and some lie between.", "The hybrid's gaps of these glasses can miss those of real films by about 2 eV either way. Silica's is 9.9 eV against a measured 8.9 (Afanas'ev and Stesmans, 2000), and MgO's barriers on GaN are 2.3 eV for holes and 0.1 for electrons, against a measured 1.2 and 2.8 (Supardan and colleagues, 2019)."], "quench_ps": 14.1, "partly_crystallised": false, "density_g_cm3": 4.828, "optical_permittivity_zz": 3.494, "gap_ev": {"r2scan": 3.593, "hse06": 4.638, "dielectric_dependent_pbe0": 5.714, "dielectric_dependent_pbe0_with_vibrations": 5.713}, "cations": {"Ge": {"anions_around": 4.062, "median_bond_angstrom": 1.761}, "Y": {"anions_around": 6.667, "median_bond_angstrom": 2.328}}, "largest_force_left_ev_angstrom": 0.031, "structure_from_learned_potential": {"lattice_angstrom": [[11.536, 0.0, 0.0], [0.0, 11.536, 0.0], [0.0, 0.0, 11.536]], "sites_fractional": [["O", 0.0637, 0.1658, 0.7033], ["O", 0.2251, 0.0692, 0.3821], ["Ge", 0.5758, 0.237, 0.7788], ["O", 0.4521, 0.3079, 0.7335], ["O", 0.9631, 0.7923, 0.6613], ["O", 0.4105, 0.6657, 0.3454], ["O", 0.2622, 0.283, 0.5256], ["O", 0.9757, 0.7498, 0.4414], ["O", 0.0655, 0.747, 0.2358], ["Y", 0.19, 0.0238, 0.0225], ["O", 0.4344, 0.0584, 0.2394], ["Y", 0.0388, 0.5076, 0.8826], ["O", 0.8864, 0.9699, 0.295], ["Y", 0.5662, 0.4062, 0.0392], ["O", 0.5106, 0.2186, 0.0964], ["Y", 0.598, 0.0301, 0.5424], ["O", 0.0386, 0.4561, 0.6974], ["Y", 0.1007, 0.2987, 0.1409], ["Y", 0.6065, 0.6396, 0.2694], ["O", 0.3755, 0.3026, 0.2977], ["O", 0.4132, 0.627, 0.6281], ["O", 0.3973, 0.3901, 0.9514], ["Y", 0.03, 0.5745, 0.3361], ["Y", 0.444, 0.4951, 0.7818], ["Y", 0.8598, 0.1194, 0.6383], ["Ge", 0.3935, 0.1964, 0.1851], ["O", 0.6807, 0.6316, 0.0907], ["O", 0.2664, 0.1807, 0.8713], ["Y", 0.6833, 0.3199, 0.5041], ["O", 0.5233, 0.1071, 0.8463], ["Y", 0.7907, 0.7405, 0.5465], ["Y", 0.9792, 0.8046, 0.8526], ["Y", 0.34, 0.4979, 0.2646], ["Ge", 0.6516, 0.8625, 0.7569], ["Ge", 0.0247, 0.1206, 0.8416], ["O", 0.7465, 0.1331, 0.4709], ["O", 0.2813, 0.8722, 0.2765], ["O", 0.1546, 0.4529, 0.2539], ["O", 0.2548, 0.4325, 0.7718], ["Ge", 0.5194, 0.5636, 0.5378], ["O", 0.6857, 0.9574, 0.1867], ["O", 0.9377, 0.2137, 0.1813], ["Y", 0.757, 0.5395, 0.7942], ["Ge", 0.9332, 0.4385, 0.5904], ["O", 0.2738, 0.6591, 0.1591], ["O", 0.152, 0.3762, 0.9745], ["O", 0.1897, 0.811, 0.0028], ["Ge", 0.1375, 0.711, 0.1089], ["Ge", 0.7518, 0.8917, 0.3032], ["O", 0.5955, 0.4667, 0.6276], ["Ge", 0.3735, 0.0713, 0.8246], ["O", 0.7449, 0.0988, 0.0177], ["O", 0.8814, 0.5268, 0.2333], ["Ge", 0.7754, 0.4184, 0.2551], ["O", 0.8349, 0.5541, 0.6], ["O", 0.1667, 0.6457, 0.5433], ["O", 0.6557, 0.3126, 0.883], ["O", 0.9081, 0.8461, 0.0252], ["Y", 0.8943, 0.1594, 0.3585], ["Y", 0.3618, 0.8251, 0.6057], ["O", 0.6141, 0.6587, 0.4716], ["O", 0.1693, 0.8835, 0.5308], ["O", 0.2551, 0.1871, 0.127], ["O", 0.3361, 0.046, 0.6809], ["O", 0.8253, 0.3338, 0.3693], ["O", 0.049, 0.6036, 0.0563], ["Y", 0.8241, 0.262, 0.9734], ["Ge", 0.3694, 0.7565, 0.2322], ["O", 0.0821, 0.9926, 0.1673], ["O", 0.3724, 0.6538, 0.9008], ["O", 0.6496, 0.4624, 0.3319], ["O", 0.514, 0.2153, 0.4746], ["O", 0.8814, 0.6456, 0.8917], ["Y", 0.8587, 0.6773, 0.0932], ["O", 0.2809, 0.8398, 0.7674], ["Ge", 0.3941, 0.2999, 0.4559], ["Ge", 0.0736, 0.7648, 0.5608], ["O", 0.6164, 0.8647, 0.9063], ["Ge", 0.2532, 0.7396, 0.871], ["O", 0.748, 0.9545, 0.6789], ["Ge", 0.2725, 0.334, 0.89], ["O", 0.7374, 0.364, 0.1198], ["O", 0.8743, 0.1335, 0.8263], ["O", 0.4807, 0.5304, 0.1531], ["O", 0.7021, 0.8919, 0.4463], ["Y", 0.8952, 0.0157, 0.1013], ["O", 0.5894, 0.5448, 0.8889], ["O", 0.6602, 0.1884, 0.6631], ["Y", 0.1951, 0.464, 0.5942], ["O", 0.4913, 0.7926, 0.1546], ["O", 0.0036, 0.0796, 0.4873], ["O", 0.0324, 0.4436, 0.4745], ["O", 0.7756, 0.7438, 0.2785], ["Y", 0.18, 0.0975, 0.571], ["O", 0.0371, 0.1683, 0.987], ["O", 0.1235, 0.6743, 0.8282], ["Ge", 0.3487, 0.9936, 0.3474], ["O", 0.0747, 0.9786, 0.867], ["O", 0.4326, 0.9459, 0.4609], ["Y", 0.5418, 0.7025, 0.9883], ["O", 0.5295, 0.8884, 0.6688], ["O", 0.3694, 0.9892, 0.9538], ["O", 0.4129, 0.4582, 0.4613], ["Y", 0.5818, 0.0274, 0.0395], ["O", 0.8771, 0.4154, 0.8797], ["O", 0.8524, 0.3123, 0.6031], ["Y", 0.0741, 0.9202, 0.3381], ["O", 0.7069, 0.7239, 0.7213]]}, "structure_after_r2scan": {"lattice_angstrom": [[11.459, -0.213, 0.045], [-0.213, 11.155, -0.254], [0.045, -0.254, 11.806]], "sites_fractional": [["O", 0.0646, 0.1659, 0.7161], ["O", 0.2389, 0.0861, 0.3938], ["Ge", 0.5603, 0.2231, 0.7775], ["O", 0.4426, 0.2955, 0.7295], ["O", 0.9589, 0.8118, 0.6621], ["O", 0.42, 0.6755, 0.3361], ["O", 0.2681, 0.3018, 0.5281], ["O", 0.9834, 0.741, 0.4492], ["O", 0.0536, 0.7534, 0.2321], ["Y", 0.1888, 0.0245, 0.0325], ["O", 0.434, 0.0596, 0.2408], ["Y", 0.0384, 0.5047, 0.876], ["O", 0.8905, 0.9837, 0.3089], ["Y", 0.574, 0.4115, 0.0451], ["O", 0.5152, 0.2197, 0.0995], ["Y", 0.5984, 0.0195, 0.5465], ["O", 0.0449, 0.4802, 0.6902], ["Y", 0.0953, 0.3026, 0.1365], ["Y", 0.6099, 0.6414, 0.2634], ["O", 0.3761, 0.3032, 0.2984], ["O", 0.4054, 0.6125, 0.6289], ["O", 0.397, 0.3822, 0.9481], ["Y", 0.0257, 0.5761, 0.3273], ["Y", 0.4424, 0.4876, 0.7858], ["Y", 0.8713, 0.1061, 0.6367], ["Ge", 0.3945, 0.1965, 0.1837], ["O", 0.6798, 0.6318, 0.086], ["O", 0.2557, 0.1625, 0.8716], ["Y", 0.6847, 0.3122, 0.5223], ["O", 0.5157, 0.0837, 0.833], ["Y", 0.7892, 0.743, 0.5517], ["Y", 0.9582, 0.8106, 0.853], ["Y", 0.3441, 0.4993, 0.2572], ["Ge", 0.643, 0.8556, 0.7558], ["Ge", 0.0313, 0.1058, 0.8469], ["O", 0.7498, 0.1254, 0.4796], ["O", 0.2781, 0.8749, 0.2853], ["O", 0.1561, 0.4552, 0.2509], ["O", 0.2495, 0.4234, 0.7732], ["Ge", 0.5222, 0.5588, 0.5442], ["O", 0.6932, 0.9694, 0.1973], ["O", 0.9411, 0.222, 0.2075], ["Y", 0.7529, 0.5316, 0.79], ["Ge", 0.944, 0.4456, 0.5841], ["O", 0.2662, 0.6601, 0.1692], ["O", 0.1443, 0.3696, 0.967], ["O", 0.203, 0.8149, 0.0206], ["Ge", 0.1355, 0.7111, 0.1132], ["Ge", 0.756, 0.8988, 0.3081], ["O", 0.5935, 0.464, 0.6358], ["Ge", 0.3618, 0.0374, 0.8282], ["O", 0.741, 0.0908, 0.0176], ["O", 0.8764, 0.5221, 0.2313], ["Ge", 0.771, 0.4021, 0.2315], ["O", 0.8293, 0.5438, 0.5972], ["O", 0.1878, 0.6821, 0.5825], ["O", 0.6418, 0.306, 0.8806], ["O", 0.9106, 0.8539, 0.03], ["Y", 0.9029, 0.1837, 0.3813], ["Y", 0.345, 0.832, 0.6092], ["O", 0.6264, 0.6369, 0.4677], ["O", 0.1675, 0.9042, 0.5347], ["O", 0.257, 0.1987, 0.1243], ["O", 0.3347, 0.038, 0.6781], ["O", 0.7863, 0.3375, 0.3624], ["O", 0.0482, 0.5967, 0.0545], ["Y", 0.8114, 0.2448, 0.9361], ["Ge", 0.3714, 0.7649, 0.2296], ["O", 0.0837, 0.0092, 0.1791], ["O", 0.3646, 0.654, 0.8963], ["O", 0.627, 0.4501, 0.2476], ["O", 0.5124, 0.2132, 0.4751], ["O", 0.8804, 0.637, 0.8951], ["Y", 0.8607, 0.6784, 0.0935], ["O", 0.3062, 0.8648, 0.7954], ["Ge", 0.397, 0.3018, 0.45], ["Ge", 0.0732, 0.7805, 0.5678], ["O", 0.6098, 0.8597, 0.9016], ["Ge", 0.2531, 0.7524, 0.8822], ["O", 0.7414, 0.943, 0.6689], ["Ge", 0.2682, 0.3234, 0.8883], ["O", 0.7634, 0.3553, 0.0884], ["O", 0.8796, 0.0877, 0.8208], ["O", 0.4658, 0.5519, 0.1306], ["O", 0.6987, 0.8817, 0.4442], ["Y", 0.8887, 0.0306, 0.1176], ["O", 0.5896, 0.5426, 0.889], ["O", 0.6631, 0.1874, 0.6699], ["Y", 0.2102, 0.4863, 0.6024], ["O", 0.488, 0.8139, 0.1486], ["O", 0.0115, 0.0835, 0.4946], ["O", 0.0458, 0.4619, 0.4723], ["O", 0.7813, 0.7484, 0.2698], ["Y", 0.188, 0.1133, 0.5803], ["O", 0.0199, 0.1597, 0.9918], ["O", 0.1189, 0.6932, 0.8347], ["Ge", 0.3545, 1.0, 0.3554], ["O", 0.0911, 0.9667, 0.8692], ["O", 0.4331, 0.9405, 0.4617], ["Y", 0.5332, 0.6969, 0.9937], ["O", 0.5257, 0.8676, 0.6626], ["O", 0.3727, 0.9977, 0.9754], ["O", 0.4333, 0.4614, 0.4472], ["Y", 0.5743, 0.0188, 0.0509], ["O", 0.8785, 0.3983, 0.8423], ["O", 0.8796, 0.3007, 0.5735], ["Y", 0.0765, 0.9359, 0.3419], ["O", 0.7108, 0.7174, 0.7234]]}, "run_times": ["r²SCAN and HSE06 on the channel's crystal in our DFT code (8 atoms): 8 s on 16 vCPUs (Intel Xeon).", "melt, quench and vibrations of the glass with PET-MAD, 6 runs (108 atoms): 858 to 2,234 s each on 4 vCPUs (AMD EPYC, Intel Xeon).", "r²SCAN relaxation of the glass in our DFT code, 6 runs (108 atoms): 226 to 385 s each on 16 vCPUs (AMD EPYC, Intel Xeon).", "levels of the glass in our DFT code, once with HSE06 and twice with dielectric-dependent PBE0, 6 runs (108 atoms): 315 to 548 s each on 16 vCPUs (AMD EPYC).", "melt and quench of the insulator on the channel with PET-MAD, 10 runs (280 atoms): 700 to 2,148 s each on 16 vCPUs (AMD EPYC, Intel Xeon).", "r²SCAN relaxation of the stack in our DFT code, 10 runs (376 atoms): 176 to 709 s each on 16 vCPUs (AMD EPYC, Intel Xeon)."]}